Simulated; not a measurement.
{"formula": "C14H17N5OS2Zn", "space_group": "P-1", "property": "band gap", "method": {"name": "HSE06, without phonons or spin–orbit coupling, but for the values that name the coupling", "program": "dft", "known_error": ""}, "notes": ["Coordinates of k are in the reciprocal axes of the conventional cell."], "structure": {"cell": {"a": 8.028, "b": 8.349, "c": 13.184, "alpha": 100.88, "beta": 103.4, "gamma": 99.57}, "sites": [["Zn", "2i", 0.1273, 0.1479, 0.2628], ["C", "2i", 0.0658, 0.2508, 0.038], ["C", "2i", 0.076, 0.4786, 0.1838], ["C", "2i", 0.1222, 0.5633, 0.8497], ["C", "2i", 0.1327, 0.7789, 0.9919], ["C", "2i", 0.1471, 0.8763, 0.4126], ["C", "2i", 0.1909, 0.3708, 0.4876], ["C", "2i", 0.2358, 0.0983, 0.8352], ["C", "2i", 0.2267, 0.7683, 0.466], ["C", "2i", 0.3376, 0.3816, 0.1752], ["C", "2i", 0.3818, 0.9411, 0.3444], ["C", "2i", 0.3895, 0.7454, 0.4547], ["C", "2i", 0.4242, 0.233, 0.1667], ["C", "2i", 0.4573, 0.0439, 0.2808], ["C", "2i", 0.469, 0.8329, 0.3924], ["O", "2i", 0.189, 0.6287, 0.9623], ["N", "2i", 0.1024, -0.0019, 0.7973], ["N", "2i", 0.1452, 0.328, 0.154], ["N", "2i", 0.1576, 0.3153, 0.3943], ["N", "2i", 0.223, 0.9611, 0.3536], ["N", "2i", 0.3616, 0.1272, 0.2309], ["H", "2i", 0.0175, 0.8938, 0.4164], ["H", "2i", 0.1045, 0.1319, 0.0178], ["H", "2i", 0.1175, 0.3334, -0.0084], ["H", "2i", 0.1248, 0.5742, 0.1444], ["H", "2i", 0.1239, 0.5263, 0.2707], ["H", "2i", 0.1734, 0.4516, 0.8299], ["H", "2i", 0.17, 0.6551, 0.8073], ["H", "2i", 0.1889, 0.8726, 0.9538], ["H", "2i", 0.1612, 0.7023, 0.514], ["H", "2i", 0.1848, 0.8239, 0.0789], ["H", "2i", 0.3698, 0.4566, 0.1196], ["H", "2i", 0.3896, 0.1606, 0.0833], ["H", "2i", 0.388, 0.4603, 0.2568], ["H", "2i", 0.4052, 0.1834, 0.6197], ["H", "2i", 0.4537, 0.6604, 0.4942], ["H", "2i", 0.4069, 0.9511, 0.7208], ["H", "2i", 0.433, 0.7245, 0.8074], ["S", "2i", 0.2356, 0.4495, 0.6147], ["S", "2i", 0.4207, 0.2298, 0.8896]], "relaxed_in": "r²SCAN+rVV10", "starting_structure": "a measured one from the Crystallography Open Database"}, "values": {"band_gap_eV": 3.24, "gap_type": "direct", "valence_top_at": "zone-boundary point k = (−0.5, 0.5, 0.5)", "conduction_bottom_at": "zone-boundary point k = (−0.5, 0.5, 0.5)", "least_direct_gap_eV": 3.24, "band_gap_with_spin_orbit_eV": 3.24}, "ground_state": {"method": "r²SCAN+rVV10", "program": "dft", "energy_above_hull_meV_per_atom": 232, "band_gap_eV": 2.39, "magnetic_order": "none"}, "notes_on_the_results": {"notes": ["The conduction bands are as low at the zone-boundary point k = (0, 0.5, −0.5), to within 0.01 eV.", "Spin–orbit coupling doesn't change the gap in r²SCAN on this structure, and so is taken not to change HSE06's.", "The remaining notes are on the crystal's structure and ground state.", "Its volume ends 7% smaller than in the measured structure from which it began. The calculation leaves out thermal and zero-point expansion."]}, "run_times": {"this_property": ["HSE06 single point with band energies (80 atoms, 12 k-points, bands at 6 k-points): 43 s on 32 vCPUs (Intel Xeon).", "r²SCAN single point, 2 runs (80 atoms): 20 s (18 k-points) and 28 s (64 k-points) on 16 vCPUs (Intel Xeon).", "r²SCAN single point with band energies, 2 runs (80 atoms, 18 k-points): 44 s (bands at 53 k-points) and 47 s (bands at 94 k-points) on 16 vCPUs (Intel Xeon).", "r²SCAN+SOC single point with band energies (80 atoms, 18 k-points, with a search for the band edges over many further k-points): 61 s on 16 vCPUs (Intel Xeon).", "Together these used 76 vCPU-minutes.", "Of these, the runs added for a study of the band edges with spin–orbit coupling (methods run: r²SCAN, r²SCAN+SOC) used 53 vCPU-minutes.", "A calculation may also rest on runs that weren't added for it."]}}